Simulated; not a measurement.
{"formula": "MgZnNi4O8", "space_group": "C2/m", "property": "electric field gradients and quadrupole couplings", "method": {"name": "r²SCAN+U (U = 2.4 eV on Ni)", "program": "our DFT code", "known_error": "In our tests on 74 crystals, none a known magnet or with a U, 83 quadrupole couplings lay typically 10% from the measured ones, but small ones can be far off, and in four salts with nearly degenerate d orbitals Fe's Mössbauer splittings were mostly 1.6 to 3 times too large."}, "notes": ["The gradients are for atoms at rest. Vzz is the tensor's principal value of largest size. A coupling is the size of eQVzz/h, for the isotope's tabulated quadrupole moment Q (Stone, IAEA, INDC(NDS)-0833, 2021). A site's number counts its element's sites in the structure's order.", "The gradients are those of the magnetic state, whose order, uneven filling of the orbitals or slight distortion can give a site a gradient or an asymmetry that the structure's symmetry forbids. Where it makes a site's atoms differ, the largest is given. An NQR line leaves out the hyperfine field of that order, which would split it.", "The remaining notes are on the crystal's structure and ground state.", "In our tests on oxides of divalent Mn or Ni, the gap in r²SCAN with a U was mostly too narrow, by up to 1.8 eV.", "r²SCAN+U can choose the wrong magnetic order, or give one to a crystal that really has none."], "caution": "Some of these results are doubtful; see the notes after them.", "values": {"sites": {"Mg": {"Vzz_1e21_V_per_m2": -1.06, "asymmetry": 0.88, "isotope": "25Mg", "quadrupole_coupling_size_MHz": 5.09, "highest_NQR_line_MHz": 1.37}, "Zn": {"Vzz_1e21_V_per_m2": 3.1, "asymmetry": 0.77, "Vzz_axis": "at 73° to its shortest bond (to O)", "isotope": "67Zn", "quadrupole_coupling_size_MHz": 9.15, "highest_NQR_line_MHz": 2.51}, "Ni1": {"Vzz_1e21_V_per_m2": 0.83, "asymmetry": 0.32, "isotope": "61Ni", "quadrupole_coupling_size_MHz": 3.25, "highest_NQR_line_MHz": 1.65}, "Ni2": {"Vzz_1e21_V_per_m2": 0.82, "asymmetry": 0.54, "isotope": "61Ni", "quadrupole_coupling_size_MHz": 3.2, "highest_NQR_line_MHz": 1.67}, "Ni3": {"Vzz_1e21_V_per_m2": -2.24, "asymmetry": 0.92, "isotope": "61Ni", "quadrupole_coupling_size_MHz": 8.76, "highest_NQR_line_MHz": 4.96}, "O1": {"Vzz_1e21_V_per_m2": -7.32, "asymmetry": 0.58, "isotope": "17O", "quadrupole_coupling_size_MHz": 4.53, "highest_NQR_line_MHz": 1.28}, "O2": {"Vzz_1e21_V_per_m2": -8.97, "asymmetry": 0.48, "isotope": "17O", "quadrupole_coupling_size_MHz": 5.55, "highest_NQR_line_MHz": 1.6}, "O3": {"Vzz_1e21_V_per_m2": 7.49, "asymmetry": 0.5, "isotope": "17O", "quadrupole_coupling_size_MHz": 4.64, "highest_NQR_line_MHz": 1.33}}}, "structure": {"cell": {"a": 10.135, "b": 5.729, "c": 5.957, "beta": 125.31}, "sites": [["Mg", "2a", 0, 0, 0], ["Zn", "2b", 0, 0.5, 0], ["Ni", "2c", 0, 0, 0.5], ["Ni", "2d", 0, 0.5, 0.5], ["Ni", "4f", 0.25, 0.25, 0.5], ["O", "4i", 0.247, 0, 0.702], ["O", "4i", 0.2517, 0, 0.2954], ["O", "8j", 0.0242, 0.2489, 0.2744]], "relaxed_in": "r²SCAN+U (U = 2.4 eV on Ni)", "starting_structure": "a calculated one from the Materials Project"}, "ground_state": {"method": "r²SCAN+U", "program": "our DFT code", "energy_above_hull_meV_per_atom": 41, "magnetic_order": "antiferromagnetic"}, "notes_on_the_results": {"notes": ["The gradient at Ni1, Ni2 and Ni3 is less sure than the known error says. In our repeats of gradients over 0.3 × 10²¹ V/m² that passed our other checks, our DFT code's and VASP's sizes differed by over a quarter at 17 of 48 sites of Ni and 12 of 44 of Ir, against 4% of all others.", "Where the asymmetry is near 1, Vzz's sign and axis say little."]}, "run_times": {"this_property": ["Our DFT code, r²SCAN+U single point with electric field gradients (28 atoms, 160 k-points, spin-polarised): 74 s on 16 vCPUs (AMD EPYC)."]}}